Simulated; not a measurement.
{"formula": "RbFePdF6", "space_group": "P312", "property": "band gap", "method": {"name": "HSE06, without phonons or spin–orbit coupling", "program": "dft", "known_error": "In our tests on 44 magnetic insulators of 3d metals, HSE06 missed the measured gap, mostly an edge of absorption, by 0.7 eV on average, and was usually too wide."}, "notes": ["The least direct gap is taken within one spin.", "HSE06's band edges were sought on its k-mesh, at points where the ground state's bands lie at or near their edges, and where its own levels pointed to a narrower gap. So a place that symmetry doesn't fix is usually taken from those bands, and is only rough.", "Excitations within a partly filled d shell can absorb light far below this gap.", "Coordinates of k are in the reciprocal axes of the conventional cell.", "The remaining notes are on the crystal's structure and ground state.", "r²SCAN+U can choose the wrong magnetic order, or give one to a crystal that really has none."], "caution": "The crystal's structure or ground state is in some doubt; see the notes after the results.", "values": {"band_gap_eV": 4.15, "gap_type": "between opposite spins", "valence_top_at": "near k = (0, 0, 0.17)", "conduction_bottom_at": "near k = (0.66, −0.33, 0.32)", "least_direct_gap_eV": 4.16, "least_direct_gap_at": "near k = (0, 0, 0.08)", "sizes_of_the_largest_moments_within_atomic_spheres_μB": {"Fe": 4.13, "Pd": 1.47}}, "structure": {"cell": {"a": 5.565, "c": 5.942}, "sites": [["Rb", "1a", 0, 0, 0], ["Fe", "1d", "1/3", "2/3", 0.5], ["Pd", "1f", "2/3", "1/3", 0.5], ["F", "6l", 0.031, 0.3897, 0.6833]], "relaxed_in": "r²SCAN+U (U = 2.5 eV on Fe)", "starting_structure": "a calculated one from the Alexandria database"}, "ground_state": {"method": "r²SCAN+U", "program": "dft", "energy_above_hull_meV_per_atom": 37, "band_gap_eV": 2.37, "magnetic_order": "ferrimagnetic", "kind_of_order_is_decided_in_this_method": false}, "notes_on_the_results": {"notes": ["The valence top is in the minority spin, and the conduction bottom in the other.", "The remaining notes are on the crystal's structure and ground state.", "The magnetic order is undecided, since the lowest states are too close to rank with confidence."]}, "run_times": {"this_property": ["HSE06 single point with band energies (9 atoms, 4×4×4 k-mesh, bands at 4 k-points, spin-polarised): 73 s on 16 vCPUs (Intel Xeon)."]}}